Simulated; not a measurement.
{"formula": "MgCdSnCl6", "space_group": "P-31c", "property": "Bader charges", "method": {"name": "r²SCAN+rVV10, with Bader's analysis of the density", "program": "our DFT code", "known_error": "In our tests on over 100 crystals, our DFT code's and VASP's mean charges of an element differed by 0.01 e in the median, and by about 0.3 e at most, in perchlorates, where our DFT code's match a calculation with all the electrons."}, "notes": ["A Bader charge is not an oxidation state: in a salt it's usually smaller, and in an alloy it also counts how the atoms share the space.", "Our own script averages the atoms' charges, and gives any maximum of the density on a bond between two like atoms of a non-metal or metalloid to those atoms.", "The values leave out spin–orbit coupling.", "The remaining notes are on the crystal's structure and ground state.", "The gap of a halide in r²SCAN+rVV10 is typically 25 to 35% too narrow, by our tests."], "values": {"mean_charges_e": {"Mg": 1.74, "Cd": 1.23, "Sn": 1.4, "Cl": -0.73}, "mean_basin_volumes_Å3": {"Mg": 5.5, "Cd": 15.7, "Sn": 22.5, "Cl": 30.5}}, "structure": {"cell": {"a": 6.58, "c": 12.144}, "sites": [["Mg", "2c", "1/3", "2/3", 0.25], ["Cd", "2d", "2/3", "1/3", 0.25], ["Sn", "2b", 0, 0, 0], ["Cl", "12i", 0.0136, 0.3647, 0.1313]], "relaxed_in": "r²SCAN+rVV10", "starting_structure": "a calculated one from the Alexandria database"}, "ground_state": {"method": "r²SCAN+rVV10", "program": "our DFT code", "energy_above_hull_meV_per_atom": 31, "magnetic_order": "none"}, "run_times": {"this_property": ["Our DFT code, r²SCAN+rVV10 single point with Bader charges (18 atoms, 108 k-points): 20 s on 16 vCPUs (Intel Xeon)."]}}